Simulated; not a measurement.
{"formula": "BaSrCaAu2", "space_group": "C2/m", "property": "relaxed structure and formation energy", "method": {"name": "r²SCAN", "program": "dft", "known_error": "On alloys and other crystals with few anions or none in our tests, it missed measured formation enthalpies by 0.05 eV per atom and volumes by 1.5% on average. Its competing phases and elements may have used any of our builds. Put on one zero, their energies agreed within 0.13 meV per atom in nine of ten, but about one magnetic run in fifty ended in another state."}, "notes": ["A learned potential took the relaxation's first steps, and DFT finished it. No distortion of lower symmetry was looked for, except any that an order of spins or orbitals brings, so the crystal may be unstable against one.", "The values with spin–orbit coupling rest on a further run, with no atom moved. All the others leave it out.", "The hull is built from a list of measured and predicted phases of these elements, in the same method. Most of those were relaxed by a learned potential and then loosely by DFT, which in a few left the potential's cell as it was.", "In our tests the cohesive energies of 22 transition metals missed by 0.4 eV per atom on average, and a compound carries its elements' errors in proportion.", "The states at the Fermi level are averaged over about 0.1 eV.", "A label such as Au1 counts that element's sites, in the structure's order.", "The formation energy is relative to bcc Ba, fcc Sr (ferromagnetic in r²SCAN, unlike the real metal; the moments lower that metal by about 8 meV per Sr atom), fcc Ca and fcc Au.", "Our list of phases has no other structure of this formula, so none was compared."], "values": {"formation_energy_eV_per_atom": -0.676, "energy_above_hull_meV_per_atom": 33, "cohesive_energy_eV_per_atom": 3.23, "band_gap_eV": 0.0, "states_at_fermi_level_per_eV_per_atom": 0.5, "unenhanced_sommerfeld_coefficient_mJ_per_K2_per_mol_of_atoms": 1.17, "density_g_per_cm3": 6.11, "volume_Å3_per_atom": 35.8, "magnetic_order": "none", "formation_energy_with_spin_orbit_eV_per_atom": -0.678, "band_gap_with_spin_orbit_eV": 0.0, "states_at_fermi_level_with_spin_orbit_per_eV_per_atom": 0.53, "dimensions_of_bonding": 3, "is_polar": false, "nearest_neighbours_Å": {"Ca–Au": 3.01, "Sr–Au": 3.2, "Ba–Au": 3.36}, "neighbours": {"Ba": "5 Au (2 at 3.36, 1 at 3.38 and 2 at 3.41 Å)", "Sr": "4 Au (2 at 3.20, 1 at 3.32 and 1 at 3.35 Å) and 2 Ca at 3.86 Å", "Ca": "5 Au at 3.01 to 3.14 Å, 1 Ca at 3.54 Å and 2 Sr at 3.86 Å", "Au1": "3 Ca (2 at 3.01 and 1 at 3.13 Å), 2 Au at 3.12 Å, 1 Sr at 3.32 Å and 3 Ba (1 at 3.38 and 2 at 3.41 Å)", "Au2": "2 Ca at 3.05 and 3.14 Å, 3 Sr (2 at 3.20 and 1 at 3.35 Å) and 2 Ba at 3.36 Å"}, "shortest_distances_of_other_pairs_Å": {"Ba–Ca": 3.92}, "lowest_mixture_of_other_formulas": [{"formula": "Sr2Ca3Au4", "space_group": "P2_1/c", "share_of_atoms": 0.6, "formation_energy_eV_per_atom": -0.801, "structure_is_from": "Alexandria"}, {"formula": "Ba5SrAu3", "space_group": "P2/m", "share_of_atoms": 0.3, "formation_energy_eV_per_atom": -0.569, "structure_is_from": "Alexandria"}, {"formula": "Sr3Au2", "space_group": "R-3", "share_of_atoms": 0.056, "formation_energy_eV_per_atom": -0.693, "structure_is_from": "the Materials Project"}, {"formula": "Ba3Au", "space_group": "P6_322", "share_of_atoms": 0.044, "formation_energy_eV_per_atom": -0.436, "structure_is_from": "our own calculations"}], "energy_above_that_mixture_meV_per_atom": 33}, "structure": {"cell": {"a": 16.214, "b": 4.794, "c": 12.012, "beta": 129.93}, "sites": [["Ba", "4i", 0.0471, 0, 0.2294], ["Sr", "4i", 0.2626, 0, 0.8701], ["Ca", "4i", 0.3728, 0, 0.4563], ["Au", "4i", 0.2585, 0, 0.5898], ["Au", "4i", 0.4026, 0, 0.2301]], "relaxed_in": "r²SCAN", "before_relaxation": {"source": "a calculated one from the Alexandria database", "space_group": "C2/m", "cell": {"a": 16.317, "b": 4.839, "c": 12.064, "beta": 130.06}, "sites": [["Ba", "4i", 0.0462, 0, 0.2263], ["Sr", "4i", 0.2636, 0, 0.871], ["Ca", "4i", 0.3727, 0, 0.4572], ["Au", "4i", 0.2588, 0, 0.5916], ["Au", "4i", 0.4021, 0, 0.2299]]}}, "notes_on_the_results": {"notes": ["No lower state came from starting with parallel spins."]}, "run_times": {"relaxation_and_ground_state": ["The learned potential PET-MAD, first guess at the structure, which DFT may not use (10 atoms): 14 s on 4 vCPUs (AMD EPYC).", "r²SCAN single point, 2 runs (10 atoms): 17 s (108 k-points, light settings) and 52 s (30 k-points, spin-polarised) on 4 vCPUs (AMD EPYC).", "r²SCAN single point, 2 runs (10 atoms, 108 k-points, spin-polarised, light settings): 18 s each on 16 vCPUs (AMD EPYC).", "r²SCAN relaxation, 2 runs (10 atoms): 22 s (120 k-points, 6 steps) and 23 s (300 k-points, 3 steps) on 16 vCPUs (AMD EPYC).", "r²SCAN single point with band energies (10 atoms, 144 k-points, bands at 182 k-points): 24 s on 16 vCPUs (AMD EPYC).", "r²SCAN single point with density of states (10 atoms, 60 k-points, 480-point k-mesh for the density of states): 18 s on 16 vCPUs (AMD EPYC).", "r²SCAN+SOC single point with density of states (10 atoms, 60 k-points, 480-point k-mesh for the density of states): 63 s on 16 vCPUs (AMD EPYC).", "Together these used 55 vCPU-minutes."]}}